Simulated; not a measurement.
{"material": "amorphous Si₈₈Mg₁₂ oxynitride with 6% N", "family": "silicate glasses and oxynitrides", "design": {"base": "Si", "second": "Mg", "second_percent": 12, "third": null, "third_percent": 0, "fourth": null, "fourth_percent": 0, "nitrogen": 6}, "nominal_atomic_percent": {"Mg": 4.25, "N": 3.88, "O": 60.73, "Si": 31.15}, "method": "One cell of this glass, which learned potentials quenched from the melt and DFT then relaxed. One cell's values scatter about the glass's. Springs kept the hot anions from pairing. So fast a quench leaves more disorder than a real glass has, and the composition may really crystallise or unmix. VASP then calculated the cells in r²SCAN+rVV10 at one k-point, without spin. A cell counts as relaxed if no force is over 0.15 eV/Å. A learned potential proposes how the ions follow a strain or a field, and directions in which it slides are pinned. That can leave one cell's modulus a fifth too high. The moduli are Voigt's averages, an upper bound. Neighbours are counted within 1.32 times the cation's usual distance to its three nearest anions, and their means are over the cations. The mean bond length averages each kind of bond's median. The formation energy is from the elements' crystals and molecules, whose runs had their own cutoff and k-meshes, with no correction. The electrons' responses are plain r²SCAN's. The spectrum is of independent electrons on a finer mesh, with the empty bands raised by HSE06's shift. Tauc's line is fitted where α is 30,000 to 200,000 per cm, and no gap is given where it ends well below the cells' lowest transitions. The index is at 633 nm, from ε∞ in a finite field, with that spectrum's dispersion.", "check_against_measurements": {"summary": "Against measurements on dense films and bulk glasses of oxides and oxynitrides, this method's mean error, and its root-mean-square error in a change, were: density 1% low and 5% (45 cases); Young's modulus 18% low and 21% (29 cases); index 1% high and 3% (34 cases); dielectric constant κ 3% low and 37% (76 cases); Tauc gap 13% low and 23% (31 cases, and 1 with no value). Over amorphous materials of all sorts, they were 1% high and 2% for 50 bond lengths, and 1% high and 13% for 53 coordination numbers. No formation energy or thermal conductivity was compared.", "properties": {"density": {"bar": "met", "least_change_taken_as_resolved": "12%"}, "Young's modulus": {"bar": "missed, with an error in a change of 21% (23% among films), against a bar of 11% and 64% for predicting no change", "least_change_taken_as_resolved": "26%"}, "refractive index": {"bar": "missed, with an error in a change of 4.1% among films, against a bar of 3.5% and 19% for predicting no change", "least_change_taken_as_resolved": "7%"}, "dielectric constant κ": {"bar": "missed, with an error in a change of 37% (45% among films), against a bar of 15% and 90% for predicting no change", "least_change_taken_as_resolved": "57%"}, "Tauc gap": {"bar": "missed, with an error in a change of 23%, against a bar of 9% and 39% for predicting no change", "least_change_taken_as_resolved": "26%"}, "mean bond length": {"bar": "missed, with an error in a change of 2.7% among films, against a bar of 2% and 22% for predicting no change", "least_change_taken_as_resolved": "4%"}, "mean coordination number": {"bar": "missed, with an error in a change of 13% (15% among films), against a bar of 10% and 69% for predicting no change", "least_change_taken_as_resolved": "17%"}}}, "atoms_in_the_cell": {"Mg": 4, "N": 4, "O": 60, "Si": 31}, "density_g_per_cm3": 2.364, "youngs_modulus_gpa": 64.812, "mean_coordination": 4.057, "mean_bond_length_angstrom": 1.689, "formation_energy_ev_per_atom": -2.808, "static_dielectric_constant": 4.748, "refractive_index": 1.521, "tauc_gap_ev": 6.558, "bulk_modulus_gpa": 37.614, "shear_modulus_gpa": 26.719, "electronic_dielectric_constant": 2.285, "hse06_gap_between_levels_at_gamma_ev": 5.245, "failures": [], "structure_from_the_learned_potential": {"cubic_cell_side_angstrom": 11.217, "positions_angstrom": {"Mg": [[7.739, 3.462, 8.747], [2.327, 1.037, 9.126], [10.915, 9.915, 10.838], [5.017, 10.536, 9.058]], "N": [[1.193, 8.711, 0.19], [1.464, 1.699, 3.126], [8.837, 9.594, 10.448], [1.76, 2.689, 7.663]], "O": [[0.158, 3.954, 10.83], [10.978, 0.999, 7.129], [2.069, 10.702, 1.809], [6.141, 3.774, 2.976], [5.793, 1.868, 1.031], [10.485, 9.758, 7.573], [4.221, 9.479, 6.052], [4.275, 1.822, 3.13], [0.197, 9.023, 2.691], [4.187, 0.708, 10.281], [3.218, 7.075, 6.691], [3.551, 11.173, 7.857], [5.459, 8.218, 2.21], [8.202, 7.465, 8.485], [0.126, 4.304, 3.337], [0.44, 11.194, 9.474], [1.891, 5.413, 8.238], [10.359, 6.716, 3.429], [9.05, 5.206, 11.042], [7.651, 4.087, 7.003], [8.132, 11.136, 5.109], [9.796, 2.85, 1.218], [3.145, 0.599, 5.211], [1.601, 1.717, 0.378], [0.736, 7.618, 7.457], [2.289, 6.208, 11.037], [9.053, 0.44, 8.88], [2.67, 7.896, 9.101], [8.004, 8.949, 6.401], [6.646, 0.305, 10.083], [4.22, 4.281, 8.398], [2.747, 8.345, 2.508], [8.706, 4.708, 2.852], [2.339, 4.068, 1.232], [4.499, 4.71, 11.041], [8.521, 0.701, 0.457], [10.924, 0.348, 1.257], [5.863, 2.739, 9.757], [6.789, 1.347, 3.468], [7.386, 7.334, 10.905], [6.664, 5.059, 9.687], [8.593, 2.519, 5.159], [2.532, 3.334, 9.961], [6.6, 9.032, 4.292], [6.57, 9.14, 8.836], [9.557, 4.984, 5.266], [6.808, 5.305, 1.116], [10.155, 3.439, 7.28], [11.125, 8.505, 5.252], [3.932, 6.142, 1.885], [1.673, 9.961, 6.456], [3.879, 8.214, 0.142], [5.81, 7.531, 6.914], [6.856, 6.37, 3.537], [9.299, 1.084, 3.062], [9.001, 2.875, 9.958], [0.187, 2.658, 5.302], [2.566, 3.276, 4.561], [9.072, 8.995, 3.851], [4.676, 7.327, 4.568]], "Si": [[9.774, 3.712, 11.027], [4.02, 7.761, 1.702], [2.405, 7.812, 10.698], [7.13, 5.026, 2.667], [7.874, 8.417, 9.811], [1.23, 0.842, 1.707], [10.538, 0.014, 8.295], [5.746, 2.232, 2.633], [0.391, 8.998, 6.691], [3.131, 10.661, 6.379], [0.999, 3.118, 4.019], [5.959, 7.706, 3.656], [1.558, 3.296, 0.03], [5.552, 1.419, 10.715], [1.534, 9.152, 1.786], [8.958, 3.766, 6.184], [2.97, 1.75, 4.062], [10.515, 8.278, 3.798], [9.582, 1.279, 1.502], [8.209, 1.28, 4.24], [4.452, 7.874, 6.062], [2.553, 3.942, 8.413], [8.283, 11.18, 10.245], [7.127, 8.215, 7.514], [2.133, 6.959, 7.876], [9.999, 5.17, 3.732], [5.197, 4.247, 9.69], [7.518, 5.73, 10.974], [0.262, 2.529, 6.919], [7.99, 9.554, 4.902], [3.271, 5.277, 0.707]]}}, "structure_relaxed_by_dft": {"cubic_cell_side_angstrom": 11.17, "positions_angstrom": {"Mg": [[7.734, 3.412, 8.69], [2.283, 1.014, 9.104], [10.862, 9.883, 10.788], [4.945, 10.442, 9.101]], "N": [[1.214, 8.701, 0.159], [1.456, 1.695, 3.116], [8.796, 9.544, 10.428], [1.731, 2.645, 7.632]], "O": [[0.188, 3.944, 10.764], [10.847, 1.009, 7.061], [2.103, 10.657, 1.814], [6.073, 3.785, 3.017], [5.753, 1.924, 1.025], [10.382, 9.717, 7.493], [4.184, 9.422, 6.021], [4.269, 1.781, 3.145], [0.21, 8.995, 2.67], [4.129, 0.703, 10.281], [3.151, 7.022, 6.602], [3.52, 11.092, 7.863], [5.472, 8.23, 2.176], [8.161, 7.417, 8.466], [0.141, 4.322, 3.311], [0.397, 11.153, 9.402], [1.874, 5.371, 8.211], [10.264, 6.711, 3.349], [9.036, 5.183, 10.996], [7.601, 4.126, 6.978], [8.084, 11.137, 5.138], [9.812, 2.825, 1.22], [3.117, 0.596, 5.219], [1.595, 1.698, 0.366], [0.702, 7.59, 7.495], [2.303, 6.197, 10.997], [8.953, 0.428, 8.836], [2.718, 7.842, 9.032], [7.93, 8.926, 6.407], [6.583, 0.271, 10.086], [4.207, 4.248, 8.316], [2.755, 8.289, 2.475], [8.66, 4.642, 2.847], [2.367, 4.043, 1.227], [4.497, 4.688, 10.954], [8.469, 0.695, 0.488], [10.89, 0.316, 1.239], [5.837, 2.7, 9.68], [6.807, 1.365, 3.413], [7.332, 7.282, 10.884], [6.661, 5.017, 9.618], [8.555, 2.562, 5.137], [2.552, 3.298, 9.907], [6.58, 9.034, 4.272], [6.506, 9.075, 8.84], [9.533, 5.018, 5.247], [6.779, 5.214, 1.097], [10.1, 3.462, 7.267], [11.13, 8.379, 5.225], [3.992, 6.121, 1.851], [1.636, 9.918, 6.448], [3.901, 8.204, 0.107], [5.753, 7.468, 6.901], [6.872, 6.38, 3.491], [9.314, 1.079, 3.082], [8.972, 2.838, 9.932], [0.167, 2.685, 5.272], [2.562, 3.275, 4.547], [9.068, 9.022, 3.889], [4.676, 7.294, 4.52]], "Si": [[9.761, 3.691, 10.981], [4.045, 7.743, 1.667], [2.42, 7.793, 10.627], [7.091, 5.0, 2.66], [7.831, 8.368, 9.798], [1.239, 0.826, 1.7], [10.435, 0.014, 8.229], [5.719, 2.242, 2.633], [0.365, 8.938, 6.667], [3.101, 10.602, 6.377], [0.997, 3.125, 3.994], [5.961, 7.706, 3.623], [1.581, 3.277, 0.023], [5.506, 1.416, 10.681], [1.547, 9.113, 1.763], [8.915, 3.807, 6.162], [2.955, 1.738, 4.063], [10.479, 8.251, 3.774], [9.559, 1.26, 1.511], [8.2, 1.305, 4.234], [4.414, 7.815, 6.018], [2.545, 3.9, 8.357], [8.224, 11.122, 10.23], [7.067, 8.16, 7.508], [2.114, 6.911, 7.832], [9.949, 5.164, 3.699], [5.19, 4.219, 9.604], [7.493, 5.68, 10.922], [0.234, 2.524, 6.887], [7.954, 9.554, 4.919], [3.294, 5.257, 0.694]]}}, "run_times": ["melt and quench on the learned potential PET-MAD-S 1.6 (with VASP's single points, to correct its pressure), 6 runs (99 to 102 atoms): 6,789 to 7,470 s each on 4 vCPUs (AMD EPYC).", "r²SCAN+rVV10 relaxation in VASP, 6 runs (99 to 102 atoms): 205 to 809 s each on 16 vCPUs (AMD EPYC, Intel Xeon).", "r²SCAN response to a field in VASP, 4 runs (99 to 102 atoms): 1,165 to 1,761 s each on 16 vCPUs (AMD EPYC).", "r²SCAN response to a field in VASP (again, by damped steps, as the Born charges had missed their sum rule), 3 runs (99 to 101 atoms): 1,643 to 2,601 s each on 16 vCPUs (AMD EPYC).", "r²SCAN+rVV10 force constants in VASP, 4 runs (99 to 102 atoms): 596 to 728 s each on 16 vCPUs (AMD EPYC).", "r²SCAN+rVV10 elastic constants in VASP, 6 runs (99 to 102 atoms): 736 to 1,364 s each on 16 vCPUs (AMD EPYC, Intel Xeon).", "HSE06 levels in VASP, 4 runs (99 to 102 atoms): 162 to 194 s each on 16 vCPUs (AMD EPYC, Intel Xeon).", "r²SCAN optical spectrum in VASP, 4 runs (99 to 102 atoms): 315 to 796 s each on 16 vCPUs (AMD EPYC, Intel Xeon)."]}